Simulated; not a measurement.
{"formula": "BaB2S3O13", "space_group": "Pnma", "property": "Bader charges", "method": {"name": "r²SCAN, with Bader's analysis of the density", "program": "our DFT code", "known_error": "In our tests on over 100 crystals, our DFT code's and VASP's mean charges of an element differed by 0.01 e in the median, and by about 0.3 e at most, in perchlorates, where our DFT code's match a calculation with all the electrons."}, "notes": ["Sites are numbered by element in the order of the structure's list, and are given only where an element's atoms differ by 0.05 e or more.", "A Bader charge is not an oxidation state: in a salt it's usually smaller, and in an alloy it also counts how the atoms share the space.", "Our own script averages the atoms' charges, and gives any maximum of the density on a bond between two like atoms of a non-metal or metalloid to those atoms.", "The remaining notes are on the crystal's structure and ground state.", "The gap in r²SCAN is typically 20 to 30% too narrow, by our tests."], "values": {"mean_charges_e": {"Ba": 1.75, "B": 2.46, "S": 4.09, "O": -1.46}, "charges_of_unlike_sites_e": {"O1": -1.39, "O2": -1.43, "O3": -1.64, "O4": -1.47, "O5": -1.46, "O6": -1.48, "O7": -1.41, "O8": -1.42}, "mean_basin_volumes_Å3": {"Ba": 23.2, "B": 1.2, "S": 3.5, "O": 15.4}}, "structure": {"cell": {"a": 17.283, "b": 12.519, "c": 4.438}, "sites": [["Ba", "4c", 0.2166, 0.25, 0.0256], ["B", "8d", 0.0816, 0.6502, 0.5624], ["S", "4c", 0.0449, 0.25, 0.6381], ["S", "8d", 0.1497, 0.564, 0.0566], ["O", "4c", 0.0473, 0.25, 0.96], ["O", "4c", 0.1218, 0.25, 0.5081], ["O", "4c", 0.3813, 0.25, 0.0319], ["O", "8d", 0.0013, 0.1526, 0.5199], ["O", "8d", 0.0808, 0.6067, 0.8793], ["O", "8d", 0.1215, 0.5654, 0.3826], ["O", "8d", 0.165, 0.0453, 0.9824], ["O", "8d", 0.2152, 0.6356, 0.0225]], "relaxed_in": "r²SCAN", "starting_structure": "a calculated one from the Materials Project"}, "ground_state": {"method": "r²SCAN", "program": "our DFT code", "energy_above_hull_meV_per_atom": 0, "magnetic_order": "none"}, "run_times": {"this_property": ["Our DFT code, r²SCAN single point with Bader charges (76 atoms, 60 k-points): 69 s on 16 vCPUs (AMD EPYC)."]}}